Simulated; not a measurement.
{"formula": "C15H13NO5S", "space_group": "P-1", "property": "electric field gradients and quadrupole couplings", "method": {"name": "r²SCAN+rVV10", "program": "dft", "known_error": "In our tests on 74 crystals, 83 quadrupole couplings of various elements lay typically 10% from the measured ones, and within 25% four times in five, though small ones can be far off."}, "notes": ["The gradients are for atoms at rest. Vzz is the tensor's principal value of largest size. A coupling is the size of eQVzz/h, for the isotope's tabulated quadrupole moment Q (Stone, IAEA, INDC(NDS)-0833, 2021). A site's number counts its element's sites in the structure's order.", "Our tests had no ²H, and no ¹⁴N in a molecule. Where water or a CH₃, NH₃ or NH₄ group turns, a measured coupling is an average, and can be far smaller."], "caution": "Some of these results are doubtful; see the notes after them.", "values": {"sites": {"C1": {"Vzz_1e21_V_per_m2": 3.48, "asymmetry": 0.07}, "C2": {"Vzz_1e21_V_per_m2": 1.77, "asymmetry": 0.51}, "C3": {"Vzz_1e21_V_per_m2": 3.81, "asymmetry": 0.2}, "C4": {"Vzz_1e21_V_per_m2": 2.07, "asymmetry": 0.3}, "C5": {"Vzz_1e21_V_per_m2": 4.33, "asymmetry": 0.23}, "C6": {"Vzz_1e21_V_per_m2": 2.36, "asymmetry": 0.39}, "C7": {"Vzz_1e21_V_per_m2": 2.91, "asymmetry": 0.28}, "C8": {"Vzz_1e21_V_per_m2": -3.83, "asymmetry": 0.17}, "C9": {"Vzz_1e21_V_per_m2": 2.33, "asymmetry": 0.41}, "C10": {"Vzz_1e21_V_per_m2": 3.49, "asymmetry": 0.26}, "C11": {"Vzz_1e21_V_per_m2": 3.56, "asymmetry": 0.28}, "C12": {"Vzz_1e21_V_per_m2": -2.44, "asymmetry": 0.96}, "C13": {"Vzz_1e21_V_per_m2": 4.75, "asymmetry": 0.07}, "C14": {"Vzz_1e21_V_per_m2": 2.79, "asymmetry": 0.19}, "C15": {"Vzz_1e21_V_per_m2": -3.04, "asymmetry": 0.72}, "H1": {"Vzz_1e21_V_per_m2": 2.84, "asymmetry": 0.07, "isotope": "2H", "quadrupole_coupling_size_MHz": 0.196, "highest_NQR_line_MHz": 0.151}, "H2": {"Vzz_1e21_V_per_m2": 2.74, "asymmetry": 0.02, "isotope": "2H", "quadrupole_coupling_size_MHz": 0.19, "highest_NQR_line_MHz": 0.143}, "H3": {"Vzz_1e21_V_per_m2": 2.86, "asymmetry": 0.03, "isotope": "2H", "quadrupole_coupling_size_MHz": 0.198, "highest_NQR_line_MHz": 0.15}, "H4": {"Vzz_1e21_V_per_m2": 2.82, "asymmetry": 0.09, "isotope": "2H", "quadrupole_coupling_size_MHz": 0.195, "highest_NQR_line_MHz": 0.151}, "H5": {"Vzz_1e21_V_per_m2": 2.89, "asymmetry": 0.04, "isotope": "2H", "quadrupole_coupling_size_MHz": 0.2, "highest_NQR_line_MHz": 0.152}, "H6": {"Vzz_1e21_V_per_m2": 2.71, "asymmetry": 0.04, "isotope": "2H", "quadrupole_coupling_size_MHz": 0.187, "highest_NQR_line_MHz": 0.142}, "H7": {"Vzz_1e21_V_per_m2": 2.7, "asymmetry": 0.09, "isotope": "2H", "quadrupole_coupling_size_MHz": 0.186, "highest_NQR_line_MHz": 0.144}, "H8": {"Vzz_1e21_V_per_m2": 2.8, "asymmetry": 0.05, "isotope": "2H", "quadrupole_coupling_size_MHz": 0.194, "highest_NQR_line_MHz": 0.147}, "H9": {"Vzz_1e21_V_per_m2": 2.88, "asymmetry": 0.06, "isotope": "2H", "quadrupole_coupling_size_MHz": 0.199, "highest_NQR_line_MHz": 0.152}, "H10": {"Vzz_1e21_V_per_m2": 2.83, "asymmetry": 0.07, "isotope": "2H", "quadrupole_coupling_size_MHz": 0.195, "highest_NQR_line_MHz": 0.15}, "H11": {"Vzz_1e21_V_per_m2": 2.7, "asymmetry": 0.03, "isotope": "2H", "quadrupole_coupling_size_MHz": 0.186, "highest_NQR_line_MHz": 0.141}, "H12": {"Vzz_1e21_V_per_m2": 2.66, "asymmetry": 0.1, "isotope": "2H", "quadrupole_coupling_size_MHz": 0.184, "highest_NQR_line_MHz": 0.142}, "H13": {"Vzz_1e21_V_per_m2": 2.68, "asymmetry": 0.11, "isotope": "2H", "quadrupole_coupling_size_MHz": 0.185, "highest_NQR_line_MHz": 0.144}, "O1": {"Vzz_1e21_V_per_m2": 15.7, "asymmetry": 0.28, "isotope": "17O", "quadrupole_coupling_size_MHz": 9.75, "highest_NQR_line_MHz": 2.88}, "O2": {"Vzz_1e21_V_per_m2": -22.3, "asymmetry": 0.65, "isotope": "17O", "quadrupole_coupling_size_MHz": 13.8, "highest_NQR_line_MHz": 3.87}, "O3": {"Vzz_1e21_V_per_m2": -17.1, "asymmetry": 0.19, "isotope": "17O", "quadrupole_coupling_size_MHz": 10.6, "highest_NQR_line_MHz": 3.15}, "O4": {"Vzz_1e21_V_per_m2": 16.7, "asymmetry": 0.58, "isotope": "17O", "quadrupole_coupling_size_MHz": 10.3, "highest_NQR_line_MHz": 2.93}, "O5": {"Vzz_1e21_V_per_m2": -22.0, "asymmetry": 0.68, "isotope": "17O", "quadrupole_coupling_size_MHz": 13.6, "highest_NQR_line_MHz": 3.8}, "N": {"Vzz_1e21_V_per_m2": -2.52, "asymmetry": 0.07, "Vzz_axis": "at 61° to its shortest bond (to O)", "isotope": "14N", "quadrupole_coupling_size_MHz": 1.24, "highest_NQR_line_MHz": 0.955}, "S": {"Vzz_1e21_V_per_m2": -18.2, "asymmetry": 0.2, "isotope": "33S", "quadrupole_coupling_size_MHz": 30.6, "highest_NQR_line_MHz": 15.4}}}, "structure": {"cell": {"a": 6.631, "b": 6.965, "c": 15.347, "alpha": 86.95, "beta": 80.66, "gamma": 74.37}, "sites": [["C", "2i", 0.0152, 0.0114, 0.1833], ["C", "2i", 0.0344, 0.1755, 0.1287], ["C", "2i", 0.0967, 0.7689, 0.9371], ["C", "2i", 0.1276, 0.0957, 0.8272], ["C", "2i", 0.182, 0.2942, 0.1365], ["C", "2i", 0.2416, 0.8713, 0.9471], ["C", "2i", 0.2451, 0.336, 0.4508], ["C", "2i", 0.2558, 0.0376, 0.8931], ["C", "2i", 0.3077, 0.2551, 0.2127], ["C", "2i", 0.3133, 0.7427, 0.5749], ["C", "2i", 0.3527, 0.2655, 0.5211], ["C", "2i", 0.3577, 0.3686, 0.3692], ["C", "2i", 0.4095, 0.3088, 0.8601], ["C", "2i", 0.4223, 0.6694, 0.6444], ["C", "2i", 0.4279, 0.7712, 0.4932], ["H", "2i", 0.1122, 0.9634, 0.235], ["H", "2i", 0.0827, 0.6434, 0.9802], ["H", "2i", 0.0744, 0.3677, 0.4589], ["H", "2i", 0.139, 0.2217, 0.784], ["H", "2i", 0.1426, 0.7757, 0.5839], ["H", "2i", 0.2981, 0.1251, 0.2538], ["H", "2i", 0.2536, 0.4157, 0.8683], ["H", "2i", 0.2681, 0.2445, 0.5858], ["H", "2i", 0.3441, 0.8297, 0.9971], ["H", "2i", 0.3341, 0.6417, 0.7076], ["H", "2i", 0.4727, 0.2501, 0.1873], ["H", "2i", 0.4658, 0.2763, 0.7901], ["H", "2i", 0.521, 0.3685, 0.8877], ["O", "2i", 0.0185, 0.5096, 0.6832], ["O", "2i", 0.1245, 0.8469, 0.4281], ["O", "2i", 0.2036, 0.4318, 0.0857], ["O", "2i", 0.3999, 0.1297, 0.9086], ["O", "2i", 0.4154, 0.8799, 0.3493], ["N", "2i", 0.3143, 0.8379, 0.4188], ["S", "2i", 0.2089, 0.4755, 0.2825]], "relaxed_in": "r²SCAN+rVV10", "starting_structure": "a measured one from the Crystallography Open Database"}, "ground_state": {"method": "r²SCAN+rVV10", "program": "dft", "energy_above_hull_meV_per_atom": 349, "magnetic_order": "none"}, "notes_on_the_results": {"notes": ["By Löwdin's projections, N's p orbital along the axis of Vzz holds 1.13 electrons, and the two across it 1.06 each on average. These counts move charge from anions to cations, so they compare only between sites with like neighbours, and to about 0.03 electron. In our tests an imbalance of under 0.2 electron followed the gradient poorly.", "Where the asymmetry is near 1, Vzz's sign and axis say little.", "The remaining notes are on the crystal's structure and ground state.", "Its volume ends 7% smaller and its cell's b ends 6% shorter than in the measured structure from which it began. The calculation leaves out thermal and zero-point expansion.", "In our tests on crystals of molecules, so narrow a gap in r²SCAN+rVV10 was typically 25 to 40% narrower than HSE06's, which may itself be too narrow."]}, "run_times": {"this_property": ["r²SCAN+rVV10 single point with electric field gradients (70 atoms, 72 k-points): 43 s on 16 vCPUs (Intel Xeon).", "r²SCAN+rVV10 single point (70 atoms, 72 k-points): 87 s on 16 vCPUs (Intel Xeon).", "Together these used 35 vCPU-minutes."]}}